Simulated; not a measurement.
{"formula": "YMg3", "space_group": "Pm-3m", "property": "magnetic ground state among collinear orders", "method": {"name": "r²SCAN", "program": "dft", "known_error": "On metals with no moment on V to Ni or in an f shell in our tests, it told rightly whether a magnet has a net moment or is an antiferromagnet in 4 of 7, gave moments to 7 of 18 that have no magnetic order, and made weak magnets' moments several times too large. Its competing phases and elements may have used any of our builds. Put on one zero, their energies agreed within 0.13 meV per atom in nine of ten, but about one magnetic run in fifty ended in another state."}, "notes": ["The moments are spins alone, and a site's is that within a sphere whose radius is about 0.4 of its atom's shortest bond."], "caution": "Some of these results are doubtful; see the notes after them.", "values": {"magnetic_order": "antiferromagnetic", "kind_of_order_is_decided_in_this_method": true, "net_moment_μB_per_formula_unit": 0.0, "site_moments_μB": {"Y": [0.41, -0.41]}, "list_of_orders": [{"order": "the ground state's order (spins opposed in all of the Y–Y pairs at 4.67 Å)", "energy_meV_per_magnetic_atom": -5.2}, {"order": "no moments", "energy_meV_per_magnetic_atom": 0}]}, "structure": {"cell": {"a": 4.666}, "sites": [["Y", "1a", 0, 0, 0], ["Mg", "3c", 0, 0.5, 0.5]], "relaxed_in": "r²SCAN", "starting_structure": "a calculated one from the Alexandria database"}, "ground_state": {"method": "r²SCAN", "program": "dft", "energy_above_hull_meV_per_atom": 27}, "notes_on_the_results": {"notes": ["By their coarse meshes of k-points, the list's energies can be several meV off.", "The crystal lies 27 meV per atom above another structure of this formula, one from the Materials Project in space group Fm-3m.", "Spins are opposed in all of the Y–Y pairs at 4.67 Å and in none at 6.60 Å. The spins form alternating (111) layers, 2.7 Å apart. Only some starts reach its moments, and DFT often gives such a metal moments that the real one lacks, so this one's may not be real.", "This is the lowest state found from six collinear starts. The list's distances and energies, per Y, are from rougher runs with fewer k-points, on the structure relaxed from parallel spins. With the full k-points, and relaxed only where that promised a gain, this state lies 11.0 meV per Y below the state without moments. Relaxing this order promised next to no gain, so its structure is the one to which the parallel start relaxed."]}}